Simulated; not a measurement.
{"material": "amorphous Ni₅₄Ta₄₀P₆", "family": "amorphous metals", "design": {"base": "Ni", "second": "Ta", "second_percent": 40, "third": "P", "third_percent": 6, "fourth": null, "fourth_percent": 0}, "nominal_atomic_percent": {"Ni": 54.0, "P": 6.0, "Ta": 40.0}, "method": "The learned potential PET-MAD-S 1.6 cooled 6 melts of about 100 atoms (starting temperature 2400 to 2600 K) at 27 to 28 K/ps, with its pressure corrected to DFT's, to 45% of their starting temperature, and then to 300 K in a few ps. r²SCAN then relaxed each glass's atoms and volume at 0 K. So fast a quench leaves more disorder than a real glass has, and the composition may really crystallise or unmix. VASP then calculated the cells in r²SCAN at one k-point, without spin. A cell counts as relaxed if no force is over 0.15 eV/Å. A learned potential proposes how the ions follow a strain, and directions in which it slides are pinned. That can leave one cell's modulus a fifth too high. The moduli are Voigt's averages, an upper bound. Neighbours are counted within the mean of their solid-angle shells (but within 0.4 Å of the sum of their covalent radii for a pair of B or P with B, Si, P or Ge), and their means are over the atoms. The mean bond length averages each kind of bond's median. In the list of neighbours alone, the pairs of Ta with any metal are instead counted up to the first minimum in each pair's radial distribution function, pooled over our metallic glasses: 3.54 Å for Ni–Ta and 3.94 Å for Ta–Ta. Those minima are broad, and cutoffs that were 0.1 Å shorter would lower the count around Ta by 3%. The longest of those pairs needn't touch. The solid-angle shells leave out a large atom's furthest neighbours, so the mean coordination number is under this list's average of 13.1, and the mean bond length is shorter than it would be over this list's pairs. Counts up to those minima weren't in the check against measurements. The formation energy is from the elements' crystals and molecules, whose runs had their own cutoff and k-meshes, with no correction.", "check_against_measurements": {"summary": "Against measurements on amorphous metals, this method's mean error, and its root-mean-square error in a change, were: density 3% high and 9% (31 cases); Young's modulus 9% low and 17% (58 cases, and 2 with no value). Over amorphous materials of all sorts, they were 1% high and 2% for 50 bond lengths, and 1% high and 13% for 53 coordination numbers. No formation energy or thermal conductivity was compared. Magnetisations were compared almost only for alloys rich in Fe, Co and Ni. The spins start parallel, so a dilute alloy can keep a moment here and really be no ferromagnet, as Co₄₅Y₅₅ did, with 0.12 T.", "properties": {"density": {"bar": "missed, with an error in a change of 9%, against a bar of 5.5% and 80% for predicting no change", "least_change_taken_as_resolved": "10%"}, "Young's modulus": {"bar": "missed, with an error in a change of 17% (20% among films), against a bar of 11% and 81% for predicting no change", "least_change_taken_as_resolved": "22%"}}}, "density_g_per_cm3": {"mean": 12.943, "standard_error": 0.013, "cells": 6}, "youngs_modulus_gpa": null, "mean_coordination": {"mean": 12.073, "standard_error": 0.052, "cells": 6}, "mean_bond_length_angstrom": {"mean": 2.673, "standard_error": 0.002, "cells": 6}, "formation_energy_ev_per_atom": {"mean": -0.221, "standard_error": 0.004, "cells": 6}, "reuss_lower_bound_on_youngs_modulus_gpa": null, "neighbours": {"Ni": {"Ni": {"number": 5.216, "median_distance_angstrom": 2.531}, "P": {"number": 0.448, "median_distance_angstrom": 2.318}, "Ta": {"number": 5.978, "median_distance_angstrom": 2.673}}, "P": {"Ni": {"number": 4.028, "median_distance_angstrom": 2.318}, "Ta": {"number": 5.778, "median_distance_angstrom": 2.619}}, "Ta": {"Ni": {"number": 8.071, "median_distance_angstrom": 2.673}, "P": {"number": 0.867, "median_distance_angstrom": 2.619}, "Ta": {"number": 6.508, "median_distance_angstrom": 3.105}}}, "notes_on_the_results": {"why_null": "Values of youngs_modulus_gpa and reuss_lower_bound_on_youngs_modulus_gpa that aren't known to be sound are left out."}, "run_times": ["melt and quench on the learned potential PET-MAD-S 1.6 (with VASP's single points, to correct its pressure), 6 runs (100 atoms): 7,461 to 7,543 s each on 4 vCPUs (AMD EPYC).", "r²SCAN relaxation in VASP, 6 runs (100 atoms): 964 to 1,684 s each on 16 vCPUs (AMD EPYC, Intel Xeon).", "r²SCAN elastic constants in VASP, 6 runs (100 atoms): 1,175 to 1,825 s each on 16 vCPUs (AMD EPYC, Intel Xeon)."]}